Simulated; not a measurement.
{"material": "amorphous SiO₂/largely crystalline HfO₂ with an oxide layer of 50% Ba and 50% V", "family": "dipole layers between amorphous silica and largely crystalline hafnia", "design": {"dopant": "Ba", "codopant": "V", "share": 50}, "added_cations_1e14_per_cm2": {"Ba": 3.63, "V": 3.63}, "method": "Learned potentials made this structure. NEP89 quenched the two films, and PET-MAD relaxed them, and then, with every mass set to 25 u, melted the middle of the stack at 5000 K, held it at 3200 K for 4.5 ps, cooled it to 1400 K in 9 ps and then to 100 K, and relaxed it. r²SCAN at 500 eV (PAW, Γ point, dipole correction) then relaxed it for up to 12 steps, towards 0.12 eV/Å. Atoms tagged 0 stayed where the potentials put them, and those tagged 2 moved as one body. The undoped stacks' and crystalline oxides' values were calculated beforehand in the DFT code, with the same PAW files. A threshold shift is the vacuum step of a blank, which is the same stack with a layer of HfO₂, less this stack's.", "check_against_measurements": "This method missed its check: for six elements, differences between mean shifts were 0.32 V off, where 0.25 was allowed and predicting no change gives 0.44. That supports a large change's direction, and not its size. The other quantities are unchecked. No measured shift was compared for Ba. No measured shift was compared for V.", "limits": "There is no silicon channel, gate metal or fixed charge, and the layer was put at the interface by hand. The potentials have no explicit long-range electrostatics. PET-MAD's energies favour large dipoles more than r²SCAN's do, so it probably exaggerates differences between layers. The slab's free faces can set its gap. The melt's height is fixed by an assumed volume for each oxide, which the added thickness mostly repeats.", "note": "This is one small glass. Its step scatters from glass to glass by 0.6 to 1.2 V, depending on the layer, so only the mean of many is a prediction. A state's shares are as the DFT code divides it among the atoms, and another division would give other shares.", "zero_of_the_shifts": "The blank only adds HfO₂ to HfO₂, which should shift nothing, yet its vacuum step lies 0.26 ± 0.05 V from that of the stack with no layer, for an unknown cause. So the zero of these shifts is unsure by about that much, and those from the blank were mostly more negative than the measured ones.", "threshold_shift_of_all_cells_V": {"mean": -0.621, "standard_error": 0.083, "cells": 127, "mean_from_the_stack_with_no_layer": -0.362}, "r2SCAN": {"vacuum_step_hafnia_less_silica_eV": -0.388, "slab_gap_eV": 1.974, "highest_filled_state_shares": {"O": 0.95, "Si": 0.0, "Hf": 0.05, "V": 0.0, "Ba": 0.0}, "lowest_empty_state_shares": {"O": 0.22, "Si": 0.0, "Hf": 0.02, "V": 0.75, "Ba": 0.0}, "threshold_shift_V": -1.452, "largest_force_left_eV_per_angstrom": 0.119, "dopants": {"Ba": {"effective_coordination_number": 5.45, "oxygen_bond_angstrom": 2.704, "share_of_its_oxygens_on_Si": 0.17, "share_of_its_oxygens_on_Hf": 0.56}, "V": {"effective_coordination_number": 4.27, "oxygen_bond_angstrom": 1.762, "share_of_its_oxygens_on_Si": 0.0, "share_of_its_oxygens_on_Hf": 0.56}}, "Si_O_Si_bridges": 47, "oxygens_on_one_Si": 2, "O_O_bonds": 0}, "structure_from_the_learned_potentials": {"cell_angstrom": [10.5, 10.5, 30.0], "elements": "O Si O Si O O Si Si O Si O Si O O O O Si O O O O Si Si O O O Si O O O O O Si O O O O Si O O O O Si O O Si Si Si O O O Si O O Si O O O O O O Si Si O O O O O Si Si Si Si O Hf O O Hf O O O Hf Hf O O O Hf O Hf O Hf O O Hf O O O O Hf O O O O O Hf Hf O O Hf Hf O O Hf Hf O Hf O O Hf O O O O O O O O Hf O Hf O Hf O O O O O O Hf O O O Hf Hf Hf O V O O O O V O O O O O Ba O O Ba Ba Ba V V O O", "tags": "0011100001111100010101111001100101010111011010111111001101100000000000111122222221121211112122221211111121212222222221211112222111221212111121111111111111111111111111", "positions_angstrom": [[10.264, 2.8, 5.476], [2.263, 7.018, 7.021], [4.14, 5.843, 12.675], [6.127, 1.864, 13.289], [4.337, 7.347, 10.622], [3.798, 2.827, 8.266], [10.419, 5.594, 7.516], [8.931, 3.667, 5.985], [3.517, 6.931, 6.018], [5.12, 6.984, 12.032], [4.52, 10.245, 10.935], [4.22, 2.73, 9.803], [8.369, 4.405, 11.691], [6.832, 9.978, 10.827], [2.628, 7.058, 8.601], [5.298, 7.05, 7.842], [6.586, 6.3, 8.434], [10.204, 0.07, 13.833], [7.691, 7.498, 8.499], [8.867, 6.682, 10.685], [1.378, 5.684, 6.838], [0.303, 0.914, 12.634], [5.675, 9.794, 12.04], [8.959, 2.52, 9.934], [0.509, 0.208, 11.16], [4.754, 1.205, 6.324], [3.985, 2.627, 6.661], [5.59, 1.849, 9.831], [1.863, 1.405, 13.029], [5.816, 10.239, 8.295], [1.142, 0.468, 6.107], [5.277, 8.408, 12.769], [9.658, 3.0, 8.547], [4.528, 2.256, 12.974], [2.437, 2.69, 6.113], [2.549, 3.817, 12.496], [10.167, 6.987, 8.293], [7.655, 5.714, 11.115], [4.282, 4.208, 10.513], [6.047, 0.236, 13.279], [7.506, 3.908, 5.199], [1.779, 8.502, 10.595], [5.709, 0.215, 9.846], [3.308, 9.922, 7.417], [9.861, 2.246, 12.358], [5.055, 7.336, 6.254], [0.647, 9.564, 10.04], [9.079, 7.564, 9.343], [6.647, 5.526, 9.85], [7.18, 2.218, 12.084], [9.643, 8.96, 9.873], [3.292, 4.938, 11.592], [1.452, 8.335, 6.513], [1.031, 9.946, 8.513], [2.742, 7.28, 10.17], [3.081, 1.988, 10.704], [5.306, 8.948, 6.031], [2.218, 5.907, 10.889], [6.63, 6.406, 12.163], [5.923, 6.235, 5.389], [10.247, 4.506, 8.699], [1.723, 9.815, 7.091], [6.281, 4.722, 5.96], [6.855, 5.044, 7.449], [4.933, 3.802, 6.032], [8.547, 2.899, 7.368], [9.44, 5.187, 6.295], [0.447, 2.175, 7.962], [0.943, 2.064, 6.392], [4.836, 10.209, 6.989], [3.027, 2.235, 12.308], [8.597, 2.805, 11.519], [0.613, 6.377, 15.088], [0.527, 9.42, 19.263], [0.574, 6.379, 24.738], [0.569, 8.82, 24.799], [9.323, 2.432, 24.376], [2.319, 6.428, 22.779], [4.069, 6.378, 24.736], [2.32, 1.18, 22.795], [2.32, 7.674, 24.368], [4.091, 4.019, 19.36], [9.337, 2.944, 18.932], [9.32, 9.153, 22.986], [4.031, 9.816, 17.963], [5.822, 2.432, 24.377], [4.164, 7.863, 20.99], [5.843, 1.522, 20.686], [1.735, 0.48, 18.98], [2.413, 6.829, 20.757], [5.817, 6.432, 22.778], [4.005, 2.491, 20.803], [0.573, 5.015, 23.261], [2.32, 3.898, 22.98], [7.571, 8.821, 24.801], [0.571, 3.577, 24.795], [4.102, 5.266, 21.098], [9.32, 7.676, 24.369], [7.621, 0.071, 21.135], [3.348, 6.697, 16.351], [5.844, 2.946, 19.262], [7.642, 2.605, 20.876], [5.896, 0.143, 19.23], [9.312, 6.815, 20.654], [4.071, 10.267, 23.277], [0.502, 0.07, 21.162], [9.323, 6.428, 22.782], [0.478, 4.197, 19.396], [7.572, 10.268, 23.279], [5.822, 3.903, 22.982], [7.572, 1.135, 24.754], [2.321, 2.43, 24.377], [0.571, 10.267, 23.278], [9.324, 3.898, 22.978], [7.574, 5.015, 23.258], [0.574, 1.133, 24.754], [4.069, 8.819, 24.797], [9.35, 1.482, 20.657], [4.072, 1.133, 24.753], [4.356, 3.671, 17.22], [5.86, 5.467, 19.056], [5.726, 8.195, 19.129], [0.489, 2.675, 20.882], [5.822, 9.157, 22.99], [7.574, 3.577, 24.792], [5.821, 1.184, 22.795], [5.82, 7.675, 24.368], [2.533, 5.713, 19.094], [7.64, 9.378, 19.445], [0.735, 8.609, 17.347], [4.07, 5.014, 23.26], [2.32, 9.153, 22.986], [7.484, 5.283, 21.134], [9.322, 1.179, 22.796], [7.523, 7.844, 20.894], [7.569, 6.38, 24.732], [4.005, 10.43, 20.91], [2.158, 1.532, 20.558], [0.627, 5.35, 21.066], [2.593, 8.309, 19.2], [4.07, 3.576, 24.793], [7.561, 4.097, 19.421], [1.955, 7.025, 17.56], [5.841, 6.672, 20.68], [5.422, 4.617, 15.165], [5.787, 3.385, 16.23], [0.668, 5.327, 17.482], [9.301, 0.21, 19.072], [8.63, 6.276, 16.105], [0.632, 7.862, 20.703], [10.073, 5.406, 16.016], [2.231, 3.162, 19.125], [7.147, 3.852, 17.142], [5.333, 9.376, 15.818], [10.035, 3.821, 15.484], [7.386, 9.729, 17.335], [8.799, 1.775, 16.514], [9.197, 5.428, 19.245], [6.642, 2.423, 14.694], [2.731, 4.548, 15.154], [9.698, 8.646, 15.326], [5.954, 6.812, 16.601], [4.284, 9.247, 19.561], [5.677, 10.302, 17.109], [9.236, 8.189, 19.121], [5.675, 1.433, 16.708]]}, "structure_after_r2SCAN": {"cell_angstrom": [10.5, 10.5, 30.0], "elements": "O Si O Si O O Si Si O Si O Si O O O O Si O O O O Si Si O O O Si O O O O O Si O O O O Si O O O O Si O O Si Si Si O O O Si O O Si O O O O O O Si Si O O O O O Si Si Si Si O Hf O O Hf O O O Hf Hf O O O Hf O Hf O Hf O O Hf O O O O Hf O O O O O Hf Hf O O Hf Hf O O Hf Hf O Hf O O Hf O O O O O O O O Hf O Hf O Hf O O O O O O Hf O O O Hf Hf Hf O V O O O O V O O O O O Ba O O Ba Ba Ba V V O O", "tags": "0011100001111100010101111001100101010111011010111111001101100000000000111122222221121211112122221211111121212222222221211112222111221212111121111111111111111111111111", "positions_angstrom": [[10.264, 2.8, 5.476], [2.263, 7.018, 7.021], [4.16, 5.867, 12.639], [6.162, 1.829, 13.254], [4.342, 7.362, 10.589], [3.798, 2.827, 8.266], [10.419, 5.594, 7.516], [8.931, 3.667, 5.985], [3.517, 6.931, 6.018], [5.137, 6.983, 11.985], [4.562, 10.252, 10.931], [4.232, 2.726, 9.799], [8.395, 4.402, 11.66], [6.873, 9.97, 10.781], [2.628, 7.058, 8.601], [5.298, 7.05, 7.842], [6.586, 6.3, 8.434], [10.121, 0.114, 13.715], [7.691, 7.498, 8.499], [8.868, 6.689, 10.68], [1.378, 5.684, 6.838], [0.323, 0.944, 12.578], [5.734, 9.788, 12.008], [8.962, 2.502, 9.917], [0.535, 0.247, 11.104], [4.754, 1.205, 6.324], [3.985, 2.627, 6.661], [5.612, 1.858, 9.815], [1.883, 1.382, 13.0], [5.816, 10.239, 8.295], [1.142, 0.468, 6.107], [5.345, 8.396, 12.722], [9.658, 3.0, 8.547], [4.581, 2.127, 12.836], [2.437, 2.69, 6.113], [2.609, 3.781, 12.487], [10.167, 6.987, 8.293], [7.667, 5.701, 11.099], [4.31, 4.202, 10.503], [6.188, 0.19, 13.247], [7.506, 3.908, 5.199], [1.766, 8.485, 10.594], [5.74, 0.229, 9.837], [3.308, 9.922, 7.417], [9.951, 2.326, 12.302], [5.055, 7.336, 6.254], [0.654, 9.563, 10.035], [9.081, 7.571, 9.34], [6.654, 5.52, 9.84], [7.244, 2.193, 12.068], [9.65, 8.961, 9.877], [3.328, 4.921, 11.594], [1.452, 8.335, 6.513], [1.031, 9.946, 8.513], [2.739, 7.267, 10.172], [3.073, 1.981, 10.662], [5.306, 8.948, 6.031], [2.239, 5.887, 10.893], [6.645, 6.391, 12.142], [5.923, 6.235, 5.389], [10.247, 4.506, 8.699], [1.723, 9.815, 7.091], [6.281, 4.722, 5.96], [6.855, 5.044, 7.449], [4.933, 3.802, 6.032], [8.547, 2.899, 7.368], [9.44, 5.187, 6.295], [0.447, 2.175, 7.962], [0.943, 2.064, 6.392], [4.836, 10.209, 6.989], [3.061, 2.192, 12.275], [8.636, 2.806, 11.5], [0.121, 6.606, 14.988], [-0.061, 9.61, 18.958], [-0.045, 6.567, 24.425], [-0.05, 9.009, 24.487], [8.705, 2.621, 24.064], [1.701, 6.616, 22.466], [3.451, 6.566, 24.424], [1.702, 1.369, 22.482], [1.701, 7.862, 24.056], [3.48, 4.237, 19.099], [8.705, 3.076, 18.678], [8.701, 9.341, 22.673], [3.482, 9.696, 17.527], [5.204, 2.621, 24.064], [3.604, 8.094, 20.654], [5.178, 1.671, 20.383], [1.125, 0.721, 18.661], [1.829, 7.042, 20.438], [5.199, 6.62, 22.466], [3.364, 2.687, 20.522], [-0.046, 5.204, 22.948], [1.702, 4.087, 22.667], [6.953, 9.009, 24.488], [-0.048, 3.766, 24.483], [3.507, 5.478, 20.828], [8.702, 7.865, 24.057], [6.987, 0.24, 20.792], [2.834, 6.803, 15.971], [5.204, 3.071, 18.973], [6.999, 2.76, 20.596], [5.166, 0.258, 18.919], [8.71, 6.994, 20.322], [3.452, 10.456, 22.964], [-0.108, 0.255, 20.844], [8.705, 6.617, 22.47], [-0.21, 4.338, 19.14], [6.953, 10.457, 22.967], [5.204, 4.092, 22.669], [6.954, 1.324, 24.441], [1.703, 2.619, 24.065], [-0.048, 10.456, 22.965], [8.706, 4.087, 22.665], [6.956, 5.203, 22.946], [-0.044, 1.322, 24.441], [3.45, 9.007, 24.485], [8.706, 1.637, 20.363], [3.454, 1.321, 24.44], [3.782, 3.898, 17.016], [5.28, 5.606, 18.77], [5.18, 8.32, 18.826], [-0.155, 2.853, 20.61], [5.203, 9.345, 22.677], [6.956, 3.766, 24.479], [5.203, 1.373, 22.482], [5.202, 7.863, 24.056], [2.272, 6.077, 18.731], [7.022, 9.535, 19.115], [0.19, 8.83, 17.048], [3.452, 5.203, 22.948], [1.701, 9.342, 22.674], [6.871, 5.46, 20.832], [8.703, 1.368, 22.484], [6.942, 8.027, 20.596], [6.95, 6.569, 24.419], [3.376, 10.621, 20.611], [1.528, 1.736, 20.262], [0.057, 5.551, 20.718], [1.969, 8.608, 18.98], [3.452, 3.764, 24.481], [6.921, 4.222, 19.138], [1.526, 7.313, 17.234], [5.271, 6.837, 20.377], [4.843, 4.335, 14.829], [5.191, 3.328, 16.092], [0.172, 5.692, 17.414], [8.683, 0.377, 18.753], [8.098, 6.416, 15.896], [0.015, 8.039, 20.383], [9.599, 5.652, 15.935], [1.592, 3.449, 18.84], [6.574, 3.916, 16.934], [4.796, 9.405, 15.384], [9.713, 4.039, 15.463], [6.712, 9.949, 17.018], [8.478, 1.917, 16.335], [8.549, 5.57, 18.935], [6.581, 2.395, 14.668], [2.111, 4.536, 15.075], [9.09, 8.801, 15.061], [5.381, 6.753, 16.313], [3.731, 9.411, 19.278], [4.993, 10.352, 16.674], [8.62, 8.357, 18.778], [4.745, 1.512, 16.232]]}, "run_times": ["melt and quench of 2 cells with the learned potential PET-MAD, 64 runs (166 atoms): 2,913 to 5,235 s each on 4 vCPUs (AMD EPYC, Intel Xeon).", "r²SCAN relaxation, 128 runs (166 atoms): 122 to 1,188 s each on 16 vCPUs (AMD EPYC, Intel Xeon).", "HSE06 single point, 4 runs (166 atoms): 581 to 1,053 s each on 16 vCPUs (AMD EPYC)."]}